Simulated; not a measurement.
{"formula": "Hf2ZrGeO8", "space_group": "I-42m", "property": "lattice thermal conductivity", "of": {"temperature_K": 600}, "method": {"name": "the phonons' Boltzmann equation by relaxation times, with three-phonon and isotope scattering, and wave-like tunnelling between branches, on forces from r²SCAN", "program": "The DFT code and phono3py 4.13, with our own scripts for the force constants", "known_error": "In our tests near 300 K, some in PBEsol, crystals that were too anharmonic for this method or had imaginary modes came out at 0.3 to 4 times the measured value."}, "notes": ["Hf and Zr are ordered here on sites with like surroundings, over which a real sample may mix them at random. The conductivity is the ordered model's. Scattering by disorder is left out, so the disordered alloy's may be several times lower, above all where it mixes unlike masses.", "An element's sites are numbered in the order in which the structure lists them.", "Wavevectors q are in the reciprocal axes of the conventional cell.", "The values leave out spin–orbit coupling.", "The remaining notes are on the crystal's structure and ground state.", "The gap in r²SCAN is typically 20 to 30% too narrow, by our tests."], "caution": "Some of these results are doubtful; see the notes after them.", "structure": {"cell": {"a": 4.993, "c": 10.47}, "sites": [["Hf", "4d", 0, 0.5, 0.25], ["Zr", "2a", 0, 0, 0], ["Ge", "2b", 0, 0, 0.5], ["O", "8i", 0.1974, 0.1974, 0.1604], ["O", "8i", 0.2137, 0.2137, 0.4108]], "relaxed_in": "r²SCAN", "starting_structure": "a calculated one, made by putting other elements into a structure from the Materials Project or the Crystallography Open Database and relaxing it with the learned potential PET-OMat"}, "values": {"conductivity_W_per_m_K": null}, "ground_state": {"method": "r²SCAN", "program": "dft", "energy_above_hull_meV_per_atom": 11, "magnetic_order": "none"}, "notes_on_the_results": {"notes": ["The conductivity isn't settled, since the fitted force constants give imaginary phonons, among them one of 12i cm⁻¹ at q = (0, 0, 1/2) (in the Brillouin zone of I-42m), moving the atoms mostly perpendicular to c, with 56% of its kinetic energy on Hf, 21% on O (12% on O2), 13% on Zr and 10% on Ge, so the crystal may be unstable at 0 K in this method, though the error from the fit or the k-points can be as large in a soft mode.", "With the imaginary modes simply left out, phono3py gives 2.2 W/(m K) at 600 K, as a mean over directions, with principal values from 1.8 to 2.4. That is by relaxation times and tunnelling, and without four-phonon scattering. It may be far off, and counts as no value. In our test in DFT, five real crystals with modes of up to 110i cm⁻¹ came out at 0.3 to 1.9 times their measured conductivities.", "A separate calculation of its harmonic spectrum, by frozen waves, found no imaginary mode at its own wavevectors."]}, "run_times": {"this_property": ["Drawing of randomly displaced supercells: 2 s on 4 vCPUs (Intel Xeon).", "r²SCAN single point, 37 runs: from 7 s to 17 s (both of those: 60 atoms, 2×2×2 k-mesh) on 16 vCPUs, summing to 7.5 min.", "r²SCAN single point, 85 runs: from 9 s (36 atoms, 2×2×2 k-mesh) to 63 s (48 atoms, 2×2×2 k-mesh) on 4 vCPUs, summing to 33 min.", "r²SCAN DFPT permittivity and Born charges with their ground state (12 atoms, 75 k-points, further k-points of its own for the field's response): 5 s on 16 vCPUs (AMD EPYC).", "phono3py, harmonic phonons, after a fit of force constants to given forces (12 atoms, 810 q-points): 60 s on 16 vCPUs (AMD EPYC).", "phono3py, phonon Boltzmann transport by relaxation times with three-phonon scattering, after a fit of force constants to given forces (12 atoms, 810 q-points): 2.5 min on 16 vCPUs (AMD EPYC).", "Together these used 5.1 vCPU-hours."]}}